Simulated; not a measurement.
{"formula": "CrON", "space_group": "C2/m", "property": "lattice thermal conductivity", "of": {"temperature_K": 600}, "method": {"name": "the phonons' Boltzmann equation with three-phonon, four-phonon and isotope scattering but none by spins, and wave-like tunnelling between branches, on forces from r²SCAN", "program": "The DFT code, phono3py 4.13 and FourPhonon 1.3, with our own scripts for the force constants", "known_error": "In our test of r²SCAN near 300 K on 44 crystals that are bonded in three dimensions, it lay typically 13% above single crystals' measured values and 50% above polycrystals', and one in ten was off by a factor of 2. None of those was a metal or a magnet, or held hydrogen."}, "notes": ["The conductivity is a mean over directions, for the perfect lattice as it is at 0 K, whether or not that survives to this temperature.", "The force constants were fitted to the forces in 118 randomly displaced supercells, with Born charges found by perturbation theory with PBEsol+U, on the crystal as relaxed in that, with a U of 2.8 eV on Cr.", "The strongest bonds set the cubic forces' share, which says little of a loosely held atom.", "The carriers' medians are weighted by the heat that each mode carries, and that of the free path needn't be the product of the other two. These medians follow whichever modes still carry the heat, so more scattering can raise them.", "Branches are counted from the lowest at each wavevector.", "The phonons' mesh has 2,142 wavevectors, and a listed mode's share of the heat is that of all its equivalent wavevectors together. The modes nearest Γ also stand for the longer waves that the mesh misses, so their shares, and those of the lowest frequencies, depend on the mesh.", "Tunnelling between branches is in the conductivity, and is left out of the shares of the heat and of the medians.", "The crystal is taken as perfectly ordered, and any mixing of its elements on one kind of site, as in a solid solution, would usually lower the conductivity, and greatly if their masses differ widely.", "The heat capacity and the diffusivity too are the vibrations' alone.", "Wavevectors q are in the reciprocal axes of the conventional cell.", "The remaining notes are on the crystal's structure and ground state.", "r²SCAN can choose the wrong magnetic order, or give one to a crystal that really has none."], "caution": "The crystal's structure or ground state is in some doubt; see the notes after the results.", "structure": {"cell": {"a": 6.5, "b": 2.97, "c": 5.249, "beta": 83.42}, "sites": [["Cr", "4i", 0.1792, 0, 0.2602], ["O", "4i", 0.1339, 0, 0.6339], ["N", "4i", -0.0942, 0.5, -0.0389]], "relaxed_in": "r²SCAN", "starting_structure": "a calculated one from the Alexandria database"}, "values": {"conductivity_W_per_m_K": 16, "conductivity_by_axis_W_per_m_K": {"a": 15, "b": 14, "c": 18}, "isotopically_pure_conductivity_W_per_m_K": 16, "conductivity_in_100_nm_grains_W_per_m_K": 12, "conductivity_by_axis_within_one_100_nm_grain_W_per_m_K": {"a": 12, "b": 10, "c": 13}, "frequency_below_which_heat_is_carried_in_100_nm_grains_cm-1": {"50%": 187, "90%": 362}, "percent_of_heat_by_the_lowest_three_branches_in_100_nm_grains": 75, "lattice_thermal_diffusivity_mm2_per_s": 3.6, "isochoric_heat_capacity_MJ_per_m3_K": 4.36, "heat_carriers": {"median_free_path_nm": 19, "median_speed_km_per_s": 5.1, "median_lifetime_ps": 3.5, "percent_of_heat_capacity_that_carries_half_the_heat": 1.6}, "frequency_below_which_heat_is_carried_cm-1": {"50%": 159, "90%": 321}, "percent_of_heat_by_frequency_cm-1": {"0 to 50": 8, "50 to 100": 19, "100 to 150": 19, "150 to 200": 19, "200 to 250": 15, "250 to 300": 8, "300 to 350": 3, "350 to 400": 3, "400 to 450": 1, "over 450": 5}, "percent_of_heat_by_branch": {"1": 29, "2": 25, "3": 27, "4": 6, "5": 4, "6": 3, "7 to 18": 7}, "modes_that_carry_the_most_heat": [{"branch": 3, "at": "q = (0, 0, 1/9)", "equivalent_wavevectors": 2, "frequency_cm-1": 68, "speed_km_per_s": 9.4, "lifetime_ps": 25, "percent_of_heat": 2.1}, {"branch": 3, "at": "q = (0, 1/17, 0)", "equivalent_wavevectors": 2, "frequency_cm-1": 51, "speed_km_per_s": 7.7, "lifetime_ps": 38, "percent_of_heat": 1.9}, {"branch": 3, "at": "q = (0, 1/17, 1/9)", "equivalent_wavevectors": 4, "frequency_cm-1": 91, "speed_km_per_s": 9.3, "lifetime_ps": 14, "percent_of_heat": 1.9}, {"branch": 1, "at": "q = (0, 1/17, 1/9)", "equivalent_wavevectors": 4, "frequency_cm-1": 44, "speed_km_per_s": 4.7, "lifetime_ps": 36, "percent_of_heat": 1.3}, {"branch": 2, "at": "q = (0, 1/17, 0)", "equivalent_wavevectors": 2, "frequency_cm-1": 38, "speed_km_per_s": 5.8, "lifetime_ps": 43, "percent_of_heat": 1.2}, {"branch": 1, "at": "q = (0, 0, 1/9)", "equivalent_wavevectors": 2, "frequency_cm-1": 42, "speed_km_per_s": 5.8, "lifetime_ps": 36, "percent_of_heat": 1.2}, {"branch": 3, "at": "q = (1/7, 0, 1/9)", "equivalent_wavevectors": 2, "frequency_cm-1": 106, "speed_km_per_s": 11, "lifetime_ps": 12, "percent_of_heat": 1.2}, {"branch": 3, "at": "q = (1/7, 1/17, 1/9)", "equivalent_wavevectors": 4, "frequency_cm-1": 118, "speed_km_per_s": 10, "lifetime_ps": 6.9, "percent_of_heat": 1.1}], "heat_capacity_weighted_anharmonic_linewidth_percent_of_frequency": 1.6, "cubic_forces_at_classical_thermal_displacements_percent_of_harmonic": 19, "four_phonon_percent_of_heat_carrying_phonons_scattering": 5, "tunnelling_percent_of_conductivity": 3}, "ground_state": {"method": "r²SCAN", "program": "dft", "energy_above_hull_meV_per_atom": 411, "magnetic_order": "antiferromagnetic"}, "notes_on_the_results": {"notes": ["The forces are those of the antiferromagnetic state that was calculated, at 0 K. Its spins then have less symmetry than the crystal, so the fit averages the force constants over their domains, and misses the harmonic forces by 2.2%. Heat that the spins carry is left out, and so is their scattering of phonons. That scattering would lower the lattice's part, above all where the spins are disordered. In our test at 300 K, MnF₂, MnO and MnTe, and NiO and Fe₂O₃ with a U, came out at 0.7 to 1.4 times their measured conductivities, but Cr₂O₃ at 3.4 times.", "The conductivity would be 6% higher without four-phonon scattering, and 1% lower in the relaxation-time approximation.", "Our own correction for the longest sound waves, which phono3py's mesh samples poorly, gives 9% of the conductivity.", "The grains' walls are taken to scatter every phonon. The conductivity in grains includes 0.39 W/(m K) of tunnelling, which was calculated again with the walls' scattering added to the modes' widths. The values by axis within one grain include tunnelling.", "By the fitted force constants, the lowest optical mode at Γ is 238 cm⁻¹, moving the atoms mostly along b, with 87% of its kinetic energy on Cr; and the lowest mode of the waves that double the cell, at q = (0, 0, 1/2), is 161 cm⁻¹, moving the atoms mostly along b, with 70% of its kinetic energy on Cr and 20% on N. A mode can be low because its atoms are heavy, so these shares needn't show which atom is held most loosely.", "A separate calculation of its harmonic spectrum, by frozen waves, found no imaginary mode at its own wavevectors.", "The remaining notes are on the crystal's structure and ground state.", "Another structure of this formula, one from Alexandria in space group I4/mmm, lies 108 meV per atom below the crystal.", "Without a U, the gap in r²SCAN of a compound with moments on an open d shell can be several times too narrow."]}, "run_times": {"this_property": ["Drawing of randomly displaced supercells: 2 s on 4 vCPUs (AMD EPYC).", "r²SCAN single point, 122 runs (spin-polarised): from 23 s (36 atoms, 60 k-points) to 1.8 min (60 atoms, 56 k-points) on 16 vCPUs, summing to 1.7 h.", "PBEsol+U single point, 7 runs (12 atoms, spin-polarised): from 7 s (60 k-points, light settings) to 16 s (96 k-points) on 4 vCPUs (AMD EPYC), summing to 84 s.", "PBEsol+U single point, 2 runs (12 atoms, spin-polarised): 11 s (480 k-points) and 14 s (396 k-points) on 16 vCPUs (AMD EPYC).", "PBEsol+U search for the lowest filling of the orbitals, 2 runs (12 atoms, 36 k-points, spin-polarised, light settings): 5 to 23 s each on 4 vCPUs (AMD EPYC).", "PBEsol+U relaxation (12 atoms, 192 k-points, spin-polarised, 7 steps): 15 s on 16 vCPUs (AMD EPYC).", "PBEsol+U single point with band energies, 3 runs (12 atoms, 396 k-points, spin-polarised): from 10 s (bands at 46 k-points) to 31 s (bands at 645 k-points) on 16 vCPUs (AMD EPYC), summing to 53 s.", "PBEsol+U DFPT permittivity and Born charges with their ground state (12 atoms, 396 k-points, 720-point k-mesh for the density and further k-points of its own for the field's response, spin-polarised): 3.6 min on 16 vCPUs (AMD EPYC).", "phono3py and FourPhonon, phonon Boltzmann transport with three-phonon scattering and randomly sampled four-phonon processes, after a fit of force constants to given forces (6 atoms, 2,142 three-phonon q-points): 5.5 min on 16 vCPUs (AMD EPYC).", "Together these used 30 vCPU-hours."]}}